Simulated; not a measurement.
{"formula": "Ag2AlAsSe4", "space_group": "I-4", "property": "surface energy and band edges", "of": {"face": "(1 0 3)", "terminations": ["half a plane of Ag, with Se at 0.52 Å beneath it as cut", "half a plane of Ag, with Se at 0.41 Å beneath it as cut"]}, "method": {"name": "r²SCAN+rVV10 on a slab", "program": "dft"}, "notes": ["The cut leaves half of one plane on each side, and a face that ends in a whole plane can have very different values.", "The cut breaks 4.6 Ag–Se (2.63 to 2.65 Å), 3.1 As–Se (2.60 Å) and 1.5 Al–Se (2.39 Å) bonds per nm², for the two new faces together.", "The slab's two sides differ, so its energy and stress are their means, and any pair of numbers is in the order of the terminations.", "The slab is bare and stoichiometric. A learned potential (PET-OMat) chose its cut.", "The remaining notes are on the crystal's structure and ground state.", "r²SCAN+rVV10 puts Cu's and Ag's filled d levels too high, so such a compound's gap is typically 0.6 to 1.1 eV too narrow, and can close."], "caution": "Some of these results are doubtful; see the notes after them.", "structure": {"cell": {"a": 6.054, "c": 11.308}, "sites": [["Ag", "2a", 0, 0, 0], ["Ag", "2c", 0, 0.5, 0.25], ["Al", "2b", 0, 0, 0.5], ["As", "2d", 0, 0.5, 0.75], ["Se", "8g", 0.2304, 0.2342, 0.618]], "relaxed_in": "r²SCAN+rVV10", "starting_structure": "a calculated one from the Alexandria database", "slab": {"atoms": 96, "thickness_A": 19.2, "surface_cell": {"a": 6.05, "b": 21.39, "gamma": 90.0}}}, "values": {"mean_surface_energy_J_per_m2": null, "ionisation_energy_eV": null, "electron_affinity_eV": null}, "ground_state": {"method": "r²SCAN+rVV10", "program": "dft", "energy_above_hull_meV_per_atom": 127, "magnetic_order": "none"}, "notes_on_the_results": {"notes": ["As cut, the slab has an electric field inside, from a polar cut or from charge that passes between its sides, and it wasn't relaxed. Another termination of this face needn't have one. Such a field tilts a slab's levels, and makes its energy depend on its thickness. So its figures are unreliable, and none is given as a value."], "on_the_method": {"known_error": "None applies, since it gives no value."}}, "run_times": {"this_property": ["The learned potential PET-OMat, first guess at the structure, which DFT may not use (8 atoms): 8 s on 4 vCPUs (AMD EPYC).", "The learned potential PET-OMat, screening and relaxations of candidate slabs, 3 runs (at most 128 atoms): from 81 s (1 face) to 5.9 min (14 faces) on 16 vCPUs (Intel Xeon), summing to 9.1 min.", "r²SCAN+rVV10 single point, 11 runs: from 13 s (24 atoms, 9 k-points, cell with vacuum) to 5.4 min (96 atoms, 27 k-points, cell with vacuum) on 16 vCPUs, summing to 11 min.", "r²SCAN+rVV10 single point, 5 runs: from 21 s (8 atoms, 54 k-points) to 63 s (16 atoms, 32 k-points) on 4 vCPUs (Intel Xeon), summing to 3.4 min.", "r²SCAN+rVV10 relaxation in a fixed cell, 5 runs (cell with vacuum): from 20 s (24 atoms, 9 k-points, 7 steps) to 2.5 min (48 atoms, 6 k-points, 24 steps) on 16 vCPUs (AMD EPYC), summing to 5.5 min.", "r²SCAN+rVV10 single point with band energies, 2 runs (cell with vacuum): 66 s (48 atoms, 8 k-points, bands at 17 k-points) and 84 s (40 atoms, 9 k-points, bands at 20 k-points) on 16 vCPUs.", "r²SCAN+rVV10 single point with band energies, 2 runs (8 atoms, bands at 1 k-point): 14 s (32 k-points) and 17 s (75 k-points) on 4 vCPUs (Intel Xeon).", "HSE06 single point with band energies (8 atoms, 75 k-points, bands at 9 k-points): 25 s on 16 vCPUs (AMD EPYC).", "HSE06 single point (24 atoms, 4 k-points, cell with vacuum): 30 s on 16 vCPUs (AMD EPYC).", "Together these used 8.1 vCPU-hours.", "These runs were for 4 cuts of its faces together."]}}